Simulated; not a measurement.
{"formula": "PbMnO(BO3)", "space_group": "Pnma", "property": "Raman spectrum", "method": {"name": "harmonic modes at Γ, from force constants by displacements in r²SCAN+U", "program": "The DFT code, with our own scripts for the modes and their symmetries", "known_error": "In our tests on 11 magnets with a gap, ten of them with a U, half of 62 measured Raman lines were met within 1.2%, and nine in ten within 3.8%."}, "notes": ["Only a few kinds of bond are examined in naming a mode's motion, so it may also stretch others.", "Scattering by magnons is left out.", "The vibrations are calculated without spin–orbit coupling, which can shift them with such heavy atoms.", "The remaining notes are on the crystal's structure and ground state.", "In our tests on oxides, the gap in r²SCAN with a U missed measured ones by 0.5 eV on average, and was about as often too wide as too narrow.", "r²SCAN+U can choose the wrong magnetic order, or give one to a crystal that really has none."], "structure": {"cell": {"a": 6.81, "b": 5.972, "c": 8.599}, "sites": [["Pb", "4c", 0.0449, 0.25, 0.3523], ["Mn", "4a", 0, 0, 0], ["B", "4c", 0.2937, 0.25, 0.7628], ["O", "4c", 0.2136, 0.25, 0.9072], ["O", "4c", 0.3936, 0.25, 0.3957], ["O", "8d", 0.1631, 0.5484, 0.1889]], "relaxed_in": "r²SCAN+U (U = 1.7 eV on Mn)", "starting_structure": "a measured one from the Crystallography Open Database"}, "values": {"lines_allowed_by_symmetry": 36, "strongest_line_cm-1": null, "strongest_line_percent_of_area": null, "strongest_line_efficiency_1e-9_per_cm_per_sr": null, "total_efficiency_1e-9_per_cm_per_sr": null, "lines": [{"frequency_cm-1": 50, "symmetry": "Ag", "kinetic_energy_and_motion": "Pb 97%"}, {"frequency_cm-1": 62, "symmetry": "B3g", "kinetic_energy_and_motion": "Pb 98%"}, {"frequency_cm-1": 65, "symmetry": "B1g", "kinetic_energy_and_motion": "Pb 97%"}, {"frequency_cm-1": 90, "symmetry": "B2g", "kinetic_energy_and_motion": "Pb 91%"}, {"frequency_cm-1": 101, "symmetry": "Ag", "kinetic_energy_and_motion": "Pb 84%"}, {"frequency_cm-1": 108, "symmetry": "B2g", "kinetic_energy_and_motion": "Pb 98%"}, {"frequency_cm-1": 151, "symmetry": "Ag", "kinetic_energy_and_motion": "O 68%, Pb 18%; shifts BO₃ groups"}, {"frequency_cm-1": 181, "symmetry": "B1g", "kinetic_energy_and_motion": "O 94%; turns BO₃ groups"}, {"frequency_cm-1": 182, "symmetry": "B3g", "kinetic_energy_and_motion": "O 92%"}, {"frequency_cm-1": 184, "symmetry": "B2g", "kinetic_energy_and_motion": "O 93%; turns BO₃ groups"}, {"frequency_cm-1": 219, "symmetry": "B3g", "kinetic_energy_and_motion": "O 99%; turns BO₃ groups"}, {"frequency_cm-1": 221, "symmetry": "Ag", "kinetic_energy_and_motion": "O 89%; shifts BO₃ groups"}, {"frequency_cm-1": 242, "symmetry": "B2g", "kinetic_energy_and_motion": "O 80%, B 18%; shifts BO₃ groups"}, {"frequency_cm-1": 269, "symmetry": "B1g", "kinetic_energy_and_motion": "O 89%; shifts BO₃ groups"}, {"frequency_cm-1": 279, "symmetry": "Ag", "kinetic_energy_and_motion": "O 92%"}, {"frequency_cm-1": 300, "symmetry": "B3g", "kinetic_energy_and_motion": "O 91%; turns BO₃ groups"}, {"frequency_cm-1": 344, "symmetry": "B2g", "kinetic_energy_and_motion": "O 79%, B 20%; shifts BO₃ groups"}, {"frequency_cm-1": 351, "symmetry": "B1g", "kinetic_energy_and_motion": "O 99%; turns BO₃ groups"}, {"frequency_cm-1": 360, "symmetry": "Ag", "kinetic_energy_and_motion": "O 99%"}, {"frequency_cm-1": 421, "symmetry": "B2g", "kinetic_energy_and_motion": "O 96%"}, {"frequency_cm-1": 510, "symmetry": "Ag", "kinetic_energy_and_motion": "O 98%; stretches Mn–O"}, {"frequency_cm-1": 515, "symmetry": "B2g", "kinetic_energy_and_motion": "O 97%; stretches Mn–O"}, {"frequency_cm-1": 545, "symmetry": "B3g", "kinetic_energy_and_motion": "O 99%; stretches Mn–O"}, {"frequency_cm-1": 571, "symmetry": "B1g", "kinetic_energy_and_motion": "O 100%; stretches Mn–O"}, {"frequency_cm-1": 615, "symmetry": "B2g", "kinetic_energy_and_motion": "O 95%; bends BO₃ groups"}, {"frequency_cm-1": 620, "symmetry": "B1g", "kinetic_energy_and_motion": "O 90%; bends BO₃ groups"}, {"frequency_cm-1": 622, "symmetry": "Ag", "kinetic_energy_and_motion": "O 92%; bends BO₃ groups"}, {"frequency_cm-1": 657, "symmetry": "B3g", "kinetic_energy_and_motion": "O 91%; bends BO₃ groups"}, {"frequency_cm-1": 697, "symmetry": "Ag", "kinetic_energy_and_motion": "B 78%, O 22%; bends BO₃ groups"}, {"frequency_cm-1": 732, "symmetry": "B2g", "kinetic_energy_and_motion": "B 78%, O 22%; bends BO₃ groups"}, {"frequency_cm-1": 923, "symmetry": "B2g", "kinetic_energy_and_motion": "O 99%; stretches B–O symmetrically"}, {"frequency_cm-1": 934, "symmetry": "Ag", "kinetic_energy_and_motion": "O 98%; stretches B–O symmetrically"}, {"frequency_cm-1": 1166, "symmetry": "B1g", "kinetic_energy_and_motion": "B 74%, O 26%; stretches B–O antisymmetrically"}, {"frequency_cm-1": 1169, "symmetry": "B3g", "kinetic_energy_and_motion": "B 74%, O 26%; stretches B–O antisymmetrically"}, {"frequency_cm-1": 1257, "symmetry": "Ag", "kinetic_energy_and_motion": "B 74%, O 26%; stretches B–O antisymmetrically"}, {"frequency_cm-1": 1326, "symmetry": "B2g", "kinetic_energy_and_motion": "B 71%, O 29%; stretches B–O antisymmetrically"}], "optical_modes_by_where_symmetry_allows_them": {"Raman": "11Ag + 7B1g + 11B2g + 7B3g", "infrared": "13B1u + 9B2u + 13B3u", "neither Raman nor infrared": "10Au"}}, "ground_state": {"method": "r²SCAN+U", "program": "dft", "energy_above_hull_meV_per_atom": 0, "magnetic_order": "ferromagnetic"}, "notes_on_the_results": {"notes": ["The lines' areas aren't calculated. The DFT code gives a magnet's only in a GGA, and in PBEsol without a U this one has no gap, or almost none.", "A separate calculation of its harmonic spectrum, by frozen waves, found no imaginary mode at its own wavevectors.", "The remaining notes are on the crystal's structure and ground state.", "The gap depends on the magnetic order: on the k-points of the final runs in r²SCAN+U, an order with opposed spins at +3.9 meV per Mn has a gap about 0.4 eV wider than the given order's."]}, "run_times": {"this_property": ["r²SCAN+U finite-difference Γ-point phonons with their ground state, 2 runs (28 atoms, spin-polarised): 5.8 min (72 k-points) and 43 min (240 k-points) on 16 vCPUs.", "PBEsol single point (28 atoms, 36 k-points, spin-polarised): 33 s on 4 vCPUs (Intel Xeon).", "Together these used 13 vCPU-hours."]}}